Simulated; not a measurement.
{"formula": "Fe6GaSi", "space_group": "P4/mmm", "property": "plasma frequency and Fermi velocity", "method": {"name": "r²SCAN", "program": "The DFT code and BoltzTraP2 26.3.1", "known_error": "In our tests on 28 metals, its plasma frequencies missed the measured ones by 13% in the median and were mostly too high, most of all in the magnets Fe and FeSn, at 1.7 and 2.6 times the measured."}, "notes": ["BoltzTraP2 interpolated the bands from 1296 irreducible k-points. The sums over the Fermi surface are at 300 K, without spin–orbit coupling. The plasma frequency is Drude's, unscreened. All electrons are taken to have one mean free path λ, which isn't calculated. Correlations that make electrons heavier are left out.", "These are the figures of the magnetic order that is given, and can change much with that order.", "The remaining notes are on the crystal's structure and ground state.", "r²SCAN puts the magnetic metals Cr, Fe and Co too low in energy beside many of their compounds, so one that has been made can seem unstable, most of all where that element is among its competing phases.", "r²SCAN can give a metal moments that are too large, or that the real one lacks, and can choose the wrong order."], "caution": "The crystal's structure or ground state is in some doubt; see the notes after the results.", "structure": {"cell": {"a": 4.197, "c": 5.332}, "sites": [["Fe", "1a", 0, 0, 0], ["Fe", "1d", 0.5, 0.5, 0.5], ["Fe", "4i", 0, 0.5, 0.2402], ["Ga", "1b", 0, 0, 0.5], ["Si", "1c", 0.5, 0.5, 0]], "relaxed_in": "r²SCAN", "starting_structure": "a calculated one from the Open Quantum Materials Database"}, "values": {"plasma_frequency_eV": 5.71, "rms_fermi_velocity_1e5_m_per_s": 4.98, "resistivity_times_mean_free_path_1e-16_ohm_m2": 9.4, "lowest_plasma_frequency_eV": 5.4, "highest_plasma_frequency_eV": 5.86, "resistivity_times_mean_free_path_along_best_axis_1e-16_ohm_m2": 9.15, "resistivity_times_mean_free_path_along_worst_axis_1e-16_ohm_m2": 9.54, "spin_polarisation_of_current_percent": 70}, "ground_state": {"method": "r²SCAN", "program": "dft", "energy_above_hull_meV_per_atom": 35, "magnetic_order": "ferromagnetic"}, "notes_on_the_results": {"notes": ["The plasma frequency is 5.86 eV in the ab plane and 5.40 along c, with a root mean square of 5.71.", "The resistivity times λ is 9.54 × 10⁻¹⁶ Ω m² in the ab plane and 9.15 along c, with a harmonic mean of 9.40.", "The mean plasma frequency is 5.26 eV for the majority spin and 2.21 eV for the minority spin, which add in squares. In these sums the two spins have 0.19 and 0.41 states per eV and atom, with root-mean-square velocities of 8.18 and 2.33 × 10⁵ m/s. With one relaxation time, the current's spin polarisation is 70%, in favour of the majority spin.", "The remaining notes are on the crystal's structure and ground state.", "Another structure of this formula, one built by analogy with a form of Ni₆GaSi, in space group P4/mmm too but with its atoms arranged differently, lies 33 meV per atom below the crystal."]}, "run_times": {"this_property": ["r²SCAN single point with band energies, 9 runs (8 atoms, 972 k-points, spin-polarised): from 10 s (bands at 90 k-points) to 19 s (bands at 320 k-points) on 16 vCPUs, summing to 2.2 min.", "BoltzTraP2, band interpolation and Boltzmann transport, 4 runs (8 atoms, 13 bands): from 25 s (510 irreducible k-points) to 34 s (1,296 irreducible k-points) on 4 vCPUs (AMD EPYC), summing to 1.9 min.", "Together these used 43 vCPU-minutes."]}}